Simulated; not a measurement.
{"property": "adsorption energy", "adsorbate": "HfCl4", "adsorbate_name": "hafnium tetrachloride", "adsorbate_formula": "Cl4Hf", "surface": "bare Ir(111)", "series": ["Adsorption of compounds of Hf on bare Ir(111), changing the ligands", "Adsorption of the compounds MCl4 on bare Ir(111), changing the central atom M", "Adsorption of HfCl4 on the close-packed faces of bare metals, changing the metal"], "definition": "The energy of the slab with one adsorbate, less those of the relaxed clean slab and the free adsorbate, so that a negative one means binding. It has no zero-point, thermal or spin–orbit term.", "method": "Plane-wave PAW DFT, with a dipole correction and Gaussian smearing of 0.2 eV, extrapolated to none. r²SCAN+rVV10 relaxed the slabs at a cutoff of 570 eV with a shifted 2×2 mesh, and their energies are single points with a shifted 3×3 mesh. rev-vdW-DF2 and vdW-DF2 each relaxed the lowest structure and its references again, with no search of its own (so a looser form may be lower in it) and with the slab scaled to its own lattice, at 510 eV (570 for vdW-DF2). The free adsorbate is in a box, at Γ with 0.01 eV of smearing. The DFT code's cutoffs are the middle of a smooth edge, and its single points have its search for lower electronic states. The slab's runs have no spin.", "slab": "The slab was cut from the bulk crystal, with 4 atomic layers. The lowest 2 are held at the bulk's places. Its cell has 64 Ir, and one adsorbate on one side, which is 0.98 per nm².", "search": "The learned potential PET-MAD with D3 and another learned potential proposed poses from 208 starts and 48 further moves. DFT took a few steps in 10 trials, and went on to relax 2. The search was for the whole molecule, and didn't look for its reactions, whose products may lie much lower. Starts were put in contact, so a barrier may lie between the gas and a structure here.", "known_errors": "Against 16 measured energies of NH₃ and small organic molecules on Cu, Ag, Au and Pt, r²SCAN+rVV10 failed our check. It missed them by 0.22 eV on average (31% of their mean), always binding too strongly, and changes between like cases by 0.22 eV (42%). The other methods' errors in the energies were 11% in rev-vdW-DF2, 34% in vdW-DF2 and 55% in RPBE (4 cases). None of those adsorbates had Cl or Hf. Against the RPA on its own structures, on Cu, Ru, Mo and TiN, r²SCAN+rVV10 bound molecules more strongly by 0.42 eV on average (44%, in 38 cases), and atoms and radicals by 0.45 eV (12%, in 17). rev-vdW-DF2 did so by 21% and 13%. In 70 random cases, two searches that were at least as thorough as this one differed by over 0.05 eV in five (by up to 1.2 eV, or about 50%), and in a sixth only one of them found a minimum with the molecule whole. So a lower structure is missed in a few per cent or more. In 25 cases, 1.3 to 2 times the area moved the energy by 0.02 eV on average (1%), and 0.19 at most. On ten metallic faces two more held layers moved CO's and O's energies by 0.06 eV on average (2%), and by 0.13 at most. ", "adsorption_energy_eV": {"r²SCAN+rVV10": -2.28, "rev-vdW-DF2": -1.83}, "log10_of_the_desorption_rate_per_s": {"about": "Only an estimate, which takes the binding energy for the barrier. Its prefactor of 1e16 per second is assumed, and could be off by two or three powers of ten. Each 0.1 eV of error in the energy is about another, and r²SCAN+rVV10 mostly binds too strongly, so the true rate is probably higher, and may lie outside the range. A reaction may come first.", "150 °C": {"r²SCAN+rVV10": -11, "range_over_the_functionals": [-11, 6]}, "300 °C": {"r²SCAN+rVV10": -4, "range_over_the_functionals": [-4, 9]}}, "in_r²SCAN+rVV10": {"geometry": {"about": "A bond here is a distance within 0.4 Å of the sum of two covalent radii, or 0.3 Å with H.", "binding": "Its Hf is bonded to 2 Ir of the surface; 3 of its Cl are each bonded to 1 Ir of the surface.", "bonds_to_the_surface": {"adsorbate Hf (which had bonds to 4 Cl) to surface Ir": {"ang": [2.54, 3.02], "bond_index_ICOBI": [0.86, 0.19]}, "adsorbate Cl (which had bonds to 1 Hf) to surface Ir": {"ang": [2.46, 2.46, 2.47], "bond_index_ICOBI": [0.31, 0.3, 0.29]}}, "height_of_its_lowest_Hf_over_the_outermost_Ir_ang": 2.39, "its_most_changed_bonds_free_and_adsorbed_ang": {"Hf–Cl": [[2.3, 2.51], [2.3, 2.508], [2.3, 2.477], [2.3, 2.331]]}, "largest_move_in_the_slab_but_for_H_ang": {"Ir": 0.12}, "shortest_distance_to_its_periodic_images_ang": 6.85}, "parts_of_the_energy_eV": {"straining_the_slab": 0.28, "straining_the_adsorbate": 2.68, "joining_the_two_in_those_shapes": -5.24}, "rVV10's_term_within_the_whole_eV": -0.85, "bader_charges_e": {"net_on_the_adsorbate's_atoms": 0.0, "at_its_closest_bonds_before_and_after": {"adsorbate Hf (which had bonds to 4 Cl)": [2.39, 2.22], "adsorbate Cl (which had bonds to 1 Hf)": [-0.6, -0.54], "surface Ir": [-0.07, -0.46]}}, "dipole_of_the_free_adsorbate_debye": 0.01, "work_function_clean_and_covered_eV": [5.63, 5.6], "d_band_centre_of_the_clean_site_from_the_fermi_level_eV": {"Ir": -2.32}, "vibrations": {"about": "Harmonic and unscaled. The slab is fixed but for atoms bonded to the adsorbate (unless 6.5 or more times as heavy as their partner), so some modes are partly the slab's. The zero-point change is with all of it fixed. The adsorbed list has only modes with over 12% of their kinetic energy on the adsorbate. Modes against the surface are rough, and those under 100 cm⁻¹ aren't listed.", "free_per_cm": [398, 396, 396, 383, 103, 103, 103, 103, 103], "adsorbed_per_cm": [364, 290, 267, 257, 224, 205, 188, 186, 156, 120, 119, 116, 107], "change_of_zero_point_energy_on_adsorption_eV": 0.02}, "structure": {"about": "In Å, from the slab's nearest atom, with z along the outward normal.", "cell_ang": [[10.844, 0.0, 0.0], [-5.422, 9.391, 0.0], [0.0, 0.0, 28.0]], "adsorbate": ["Hf -2.31 0.73 2.31", "Cl -4.31 2.25 2.44", "Cl -3.16 -0.73 3.92", "Cl 0.00 -0.23 2.44", "Cl -1.08 2.88 2.41"], "nearest_atoms_of_the_slab": ["Ir 0.00 0.00 0.00", "Ir -4.12 2.38 -0.01", "Ir -1.36 2.43 0.00", "Ir -2.78 -0.03 -0.06", "Ir -0.01 4.75 -0.12", "Ir 1.36 2.38 -0.11", "Ir -2.75 4.76 -0.11", "Ir 1.34 -2.34 -0.11", "Ir -6.83 2.37 -0.11", "Ir -5.47 0.00 -0.11", "Ir -1.40 -2.35 -0.11", "Ir 2.70 0.02 -0.10", "Ir -5.46 4.74 -0.10"]}}, "as_the_other_functionals_relaxed_it": {"rev-vdW-DF2": {"lattice_longer_by_percent": 0.6, "bond_from_its_Hf_to_Ir_ang": 2.56}, "vdW-DF2": {"lattice_longer_by_percent": 4.0, "bond_from_its_Hf_to_Ir_ang": 2.62}}, "orbital_levels_from_the_vacuum_eV": {"about": "An empty level within 1.2 eV of the vacuum is left out.", "r²SCAN+rVV10": {"free_adsorbate": {"highest_filled": -8.66, "lowest_empty": -2.77}}}, "runs_below": "They are those on the slab with its adsorbate, and any that ran out of memory. The references' had like inputs, and are left out with their warnings. The first steps were stopped after six on purpose, which the DFT code can call a failure.", "run_times": ["relaxations with a learned potential, and not DFT (69 atoms): 13 s on one shared H100.", "search for poses with the learned potential PET-MAD-S 1.6.0 and D3 (69 atoms): 869 s on 16 vCPUs (AMD EPYC).", "r²SCAN+rVV10 first steps from several poses in the DFT code, 3 runs (69 atoms): 435 to 884 s each on 8 vCPUs (AMD EPYC).", "r²SCAN+rVV10 relaxation (69 atoms): 343 s on 8 vCPUs (AMD EPYC).", "r²SCAN+rVV10 forces at displaced structures, for vibrations, in the DFT code (69 atoms): 4,977 s on 8 vCPUs (AMD EPYC).", "r²SCAN+rVV10 single point (69 atoms): 1,013 s on 8 vCPUs (AMD EPYC).", "rev-vdW-DF2 relaxation (69 atoms): 129 s on 8 vCPUs (AMD EPYC).", "rev-vdW-DF2 single point (69 atoms): 146 s on 8 vCPUs (AMD EPYC).", "vdW-DF2 relaxation (69 atoms): 226 s on 8 vCPUs (AMD EPYC).", "vdW-DF2 single point (69 atoms): 170 s on 8 vCPUs (AMD EPYC)."]}